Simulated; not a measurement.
{"formula": "CsPbF5", "space_group": "Imma", "property": "band gap under pressure", "method": {"name": "r²SCAN, from cells of slightly less and more volume with the shape and atoms relaxed, at 0 K", "program": "dft", "known_error": "In our tests of r²SCAN on nine mostly stiff crystals without moments, the gap's dE/d ln V was on average 1.0 eV from the measured one and its dE/dP 7 meV per GPa, though a soft crystal's error per GPa can be many times that."}, "notes": ["The slopes leave out spin–orbit coupling, which can change them.", "The remaining notes are on the crystal's structure and ground state.", "The gap of a halide in r²SCAN is typically 25 to 35% too narrow, by our tests."], "caution": "Some of these results are doubtful; see the notes after them.", "structure": {"cell": {"a": 8.481, "b": 8.548, "c": 8.423}, "sites": [["Cs", "4e", 0, 0.25, 0.7213], ["Pb", "4c", 0.25, 0.25, 0.25], ["F", "4e", 0, 0.25, 0.3142], ["F", "8g", 0.25, 0.0116, 0.25], ["F", "8i", 0.2047, 0.25, 0.0129]], "relaxed_in": "r²SCAN", "starting_structure": "a calculated one from the Alexandria database"}, "values": {"gap_slope_with_pressure_meV_per_GPa": 34.4, "gap_slope_with_log_volume_eV": -0.61, "least_direct_gap_slope_with_log_volume_eV": -0.71, "hydrostatic_bulk_modulus_GPa": 17.8}, "ground_state": {"method": "r²SCAN", "program": "dft", "energy_above_hull_meV_per_atom": 8, "band_gap_eV": 3.73, "band_gap_with_spin_orbit_eV": 3.76, "magnetic_order": "none"}, "notes_on_the_results": {"notes": ["With 2% less and more volume (steps of 0.02 in ln V), and the shape and atoms relaxed, the pressure changes by +0.38 and −0.33 GPa, which is a bulk modulus of 17.8 GPa. Each 1% of volume changes a by 0.22%, b by 0.40% and c by 0.38%.", "The r²SCAN gap changes by +12 meV when squeezed and by −12 meV when stretched, so dE/d ln V is −0.61 eV and dE/dP is 34.4 meV per GPa.", "The least direct gap changes by +14 meV when squeezed and by −14 meV when stretched, so its dE/d ln V is −0.71 eV and its dE/dP is 39.9 meV per GPa.", "Its elastic constants didn't settle whether the structure is mechanically stable, and these results are for it with its symmetry kept.", "A slope of under 1 eV in the volume is within the method's error, so even its sign is unsure.", "The remaining notes are on the crystal's structure and ground state.", "The crystal's relaxation began in space group C2/c with 14 atoms in the primitive cell, and ended within 0.03 Å of the higher symmetry of space group Imma.", "Another structure of this formula, one built by analogy with a form of CsTbF₅, in space group Cmce, lies 7 meV per atom below the crystal."]}, "run_times": {"this_property": ["r²SCAN relaxation in a fixed cell, 7 runs (14 atoms, 5×5×5 k-mesh): from 7 s (3 steps) to 22 s (5 steps) on 16 vCPUs, summing to 98 s.", "r²SCAN single point with band energies, 3 runs (14 atoms, bands at 25 k-points): from 15 s (3×3×3 k-mesh) to 18 s (32 k-points) on 4 vCPUs (Intel Xeon), summing to 48 s.", "Together these used 29 vCPU-minutes."]}}